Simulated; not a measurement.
{"formula": "Co3Zn2Ga2", "space_group": "R-3m", "property": "altermagnetism and spin splitting", "method": {"name": "r²SCAN", "program": "dft", "known_error": "Its classing of a given order agreed with a second analysis for all 137 antiferromagnets in our tests, so it is as sure as the calculated order and structure."}, "notes": ["The remaining notes are on the crystal's structure and ground state.", "r²SCAN puts the magnetic metals Cr, Fe and Co too low in energy beside many of their compounds, so one that has been made can seem unstable, most of all where that element is among its competing phases.", "r²SCAN can give a metal moments that are too large, or that the real one lacks, and can choose the wrong order."], "caution": "The crystal's structure or ground state is in some doubt; see the notes after the results.", "values": {"is_altermagnet": false, "largest_spin_moment_within_a_sphere_μB": 1.08}, "structure": {"cell": {"a": 4.006, "c": 19.464}, "sites": [["Co", "3a", 0, 0, 0], ["Co", "6c", 0, 0, 0.2554], ["Zn", "6c", 0, 0, 0.13], ["Ga", "6c", 0, 0, 0.3817]], "relaxed_in": "r²SCAN", "starting_structure": "a calculated one from the Alexandria database"}, "ground_state": {"method": "r²SCAN", "program": "dft", "energy_above_hull_meV_per_atom": 132, "magnetic_order": "antiferromagnetic"}, "notes_on_the_results": {"notes": ["In the calculated order, spins are opposed in 2/3 of the Co2–Co2 pairs at 3.81 Å and in 2/3 at 4.01 Å. An element's sites are numbered as they come in the structure. The real crystal's pattern can be another.", "It isn't an altermagnet, since a translation takes one spin's atoms to the other's, which makes the two spins' bands the same at every k-point. None of the orders that were searched is one.", "The remaining notes are on the crystal's structure and ground state.", "In its magnetic order, a distortion shifts atoms by up to 0.01 Å, which is averaged out in the structure that is given."]}}